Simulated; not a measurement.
{"formula": "LiAgPdF6", "space_group": "P-31c", "property": "relaxed structure and formation energy", "method": {"name": "r²SCAN", "program": "dft", "known_error": "On oxides and halides in our tests, it missed measured formation enthalpies by 0.07 eV per atom and volumes by 1% on average. Its competing phases and elements may have used any of our builds. Put on one zero, their energies agreed within 0.13 meV per atom in nine of ten, but about one magnetic run in fifty ended in another state."}, "notes": ["A learned potential took the relaxation's first steps, and DFT finished it. No distortion of lower symmetry was looked for, except any that an order of spins or orbitals brings, so the crystal may be unstable against one.", "The hull is built from a list of measured and predicted phases of these elements, in the same method. Most of those were relaxed by a learned potential and then loosely by DFT, which in a few left the potential's cell as it was.", "In our tests the cohesive energies of 22 transition metals missed by 0.4 eV per atom on average, and a compound carries its elements' errors in proportion.", "The formation energy is relative to bcc Li, fcc Ag, fcc Pd (ferromagnetic in r²SCAN, unlike the real metal; the moments lower that metal by about 10 meV per Pd atom) and F₂ molecules.", "Our list of phases has no other structure of this formula, so none was compared.", "r²SCAN puts Cu's and Ag's filled d levels too high, so such a compound's gap is typically 1 to 2 eV too narrow, and can close."], "structure": {"cell": {"a": 5.16, "c": 10.209}, "sites": [["Li", "2c", "1/3", "2/3", 0.25], ["Ag", "2b", 0, 0, 0], ["Pd", "2d", "2/3", "1/3", 0.25], ["F", "12i", 0.0141, 0.3623, 0.6444]], "relaxed_in": "r²SCAN", "before_relaxation": {"source": "a calculated one from the Alexandria database", "space_group": "P-31c", "cell": {"a": 5.29, "c": 10.205}, "sites": [["Li", "2c", "1/3", "2/3", 0.25], ["Ag", "2b", 0, 0, 0], ["Pd", "2d", "2/3", "1/3", 0.25], ["F", "12i", 0.015, 0.363, 0.6424]]}}, "values": {"formation_energy_eV_per_atom": -1.865, "energy_above_hull_meV_per_atom": 1, "cohesive_energy_eV_per_atom": 3.4, "band_gap_eV": 1.14, "gap_is_direct": false, "least_direct_gap_eV": 1.16, "density_g_per_cm3": 4.73, "volume_Å3_per_atom": 13.08, "magnetic_order": "none", "dimensions_of_bonding": 3, "is_polar": false, "nearest_neighbours_Å": {"Pd–F": 1.94, "Li–F": 2.03, "Ag–F": 2.35}, "neighbours": {"Li": "6 F at 2.03 Å [LiF₆ octahedron, angles 80 to 94°]", "Ag": "6 F at 2.35 Å [AgF₆ octahedron, angles 85 to 95°]", "Pd": "6 F at 1.94 Å [PdF₆ octahedron, angles 85 to 92°]", "F": "1 Pd at 1.94 Å, 1 Li at 2.03 Å and 1 Ag at 2.35 Å"}, "shortest_distances_of_other_pairs_Å": {"Li–Pd": 2.98, "Li–Ag": 3.92, "Ag–Pd": 3.92}, "lowest_mixture_of_other_formulas": [{"formula": "Ag2PdF6", "space_group": "P4_2/mnm", "share_of_atoms": 0.5, "formation_energy_eV_per_atom": -1.435, "structure_is_from": "OQMD"}, {"formula": "Li2PdF6", "space_group": "P4_2/mnm", "share_of_atoms": 0.5, "formation_energy_eV_per_atom": -2.296, "structure_is_from": "the Materials Project"}], "energy_above_that_mixture_meV_per_atom": 1}, "notes_on_the_results": {"notes": ["Through its 6 F, Li shares edges with 3 Pd, and corners with 6 Ag. Through its 6 F, Ag shares corners with 6 Li and 6 Pd. Through its 6 F, Pd shares edges with 3 Li, and corners with 6 Ag.", "The relaxed crystal is itself among the listed phases, one from Alexandria.", "No moments survive from a start with parallel spins.", "The band gap is indirect, from Γ to a point near k = (0.46, −0.23, 0.35). The least direct gap lies at a point near k = (0.66, −0.31, 0.36). Here k is in the reciprocal axes of the conventional cell."]}, "run_times": {"relaxation_and_ground_state": ["The learned potential PET-MAD, first guess at the structure, which DFT may not use (18 atoms): 12 s on 4 vCPUs (Intel Xeon).", "r²SCAN single point, 2 runs (18 atoms): 9 s (48 k-points, spin-polarised) and 27 s (196 k-points) on 4 vCPUs (Intel Xeon).", "r²SCAN relaxation (18 atoms, 48 k-points, 6 steps): 24 s on 4 vCPUs (Intel Xeon).", "r²SCAN single point with band energies, 3 runs (18 atoms, 48 k-points): from 11 s (bands at 12 k-points) to 14 s (bands at 34 k-points) on 4 vCPUs (Intel Xeon), summing to 39 s.", "Together these used 7.4 vCPU-minutes."]}}